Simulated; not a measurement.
{"formula": "Ca3Rh2Ga4", "space_group": "C2/m", "property": "plasma frequency and Fermi velocity", "method": {"name": "r²SCAN", "program": "The DFT code and BoltzTraP2 26.3.1", "known_error": "In our tests on 28 metals, its plasma frequencies missed the measured ones by 13% in the median and were mostly too high, most of all in the magnets Fe and FeSn, at 1.7 and 2.6 times the measured."}, "notes": ["BoltzTraP2 interpolated the bands from 2341 irreducible k-points. The sums over the Fermi surface are at 300 K, without spin–orbit coupling. The plasma frequency is Drude's, unscreened. All electrons are taken to have one mean free path λ, which isn't calculated. Correlations that make electrons heavier are left out."], "structure": {"cell": {"a": 10.679, "b": 4.315, "c": 8.544, "beta": 106.55}, "sites": [["Ca", "2a", 0, 0, 0], ["Ca", "4i", 0.3844, 0, 0.6223], ["Rh", "4i", 0.3051, 0, 0.2289], ["Ga", "4i", 0.0994, 0, 0.642], ["Ga", "4i", 0.283, 0, 0.9291]], "relaxed_in": "r²SCAN", "starting_structure": "a calculated one from the Alexandria database"}, "values": {"plasma_frequency_eV": 3.34, "rms_fermi_velocity_1e5_m_per_s": 4.92, "resistivity_times_mean_free_path_1e-16_ohm_m2": 23.5, "lowest_plasma_frequency_eV": 1.86, "highest_plasma_frequency_eV": 4.29, "resistivity_times_mean_free_path_along_best_axis_1e-16_ohm_m2": 15.1, "resistivity_times_mean_free_path_along_worst_axis_1e-16_ohm_m2": 59.3}, "ground_state": {"method": "r²SCAN", "program": "dft", "energy_above_hull_meV_per_atom": 61, "magnetic_order": "none"}, "notes_on_the_results": {"notes": ["The plasma frequency is 4.29 eV along b, 3.41 at 14° from the normal to the ab plane and 1.86 at 14° from a, with a root mean square of 3.34. On their own k-mesh, these sums have 0.37 states per eV and atom at the Fermi level.", "The resistivity times λ is 15.1 × 10⁻¹⁶ Ω m² along b, 22.5 at 12° from the normal to the ab plane and 59.3 at 12° from a, with a harmonic mean of 23.5."]}, "run_times": {"this_property": ["r²SCAN single point with band energies, 8 runs (9 atoms, 240 k-points): from 12 s (bands at 353 k-points) to 46 s (bands at 320 k-points) on 16 vCPUs, summing to 3.4 min.", "BoltzTraP2, band interpolation and Boltzmann transport, 4 runs (9 atoms, 5 bands): from 4 s (128 irreducible k-points) to 25 s (2,341 irreducible k-points) on 4 vCPUs (Intel Xeon), summing to 41 s.", "Together these used 57 vCPU-minutes."]}}